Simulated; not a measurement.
{"formula": "Zn3P2", "space_group": "P4_2/nmc", "property": "sound speeds, the Debye temperature, and rough estimates of the thermal conductivity", "method": {"name": "Christoffel's equation for sound, starting from the crystal as relaxed in optB88-vdW", "program": "VASP 6.6.1", "run_in": "optB88-vdW", "by_quantity": ["Debye temperature, longitudinal speed of sound, transverse speed of sound: optB88-vdW, from the elastic constants"], "in_general": "The elastic constants, from strained cells in the ground state's own method, give the speeds and the Debye temperature. Cahill's model gives the conductivity of a glass, and Slack's formula a rough one for the crystal, with no scattering calculated and the anharmonicity guessed from Poisson's ratio. In our test on 51 measured crystals, with r²SCAN's elastic constants, Slack's was typically off by a factor of 2.6, either way. The ground state's own program gives the stresses. Our own scripts fit the elastic constants to them, and apply the published formulas."}, "structure": {"origin_choice": 2, "cell": {"a": 8.129, "c": 11.46}, "sites": [["Zn", "8g", 0.25, 0.0374, 0.1375], ["Zn", "8g", 0.25, 0.5036, 0.4024], ["Zn", "8g", 0.25, 0.5365, 0.8534], ["P", "4c", 0.75, 0.25, 0.0062], ["P", "4d", 0.25, 0.25, 0.4973], ["P", "8f", 0.005, 0.995, 0.25]], "relaxed_in": "optB88-vdW", "starting_structure": "a measured one from the Crystallography Open Database"}, "values": {"longitudinal_sound_speed_of_a_polycrystal_in_km/s": 4.78, "shear_sound_speed_of_a_polycrystal_in_km/s": 2.56, "Debye_mean_of_the_sound_speeds_in_km/s": 2.84, "highest_sound_speed_in_any_direction_in_km/s": 5.18, "lowest_sound_speed_in_any_direction_in_km/s": 2.32, "acoustic_impedance_of_a_polycrystal_in_MRayl": 21.6, "Debye_temperature_from_the_elastic_constants_in_K": 317, "least_lattice_thermal_conductivity_at_300_K_by_Cahill's_model_in_W/(m_K)": 0.72, "lattice_thermal_conductivity_at_300_K_by_Slack's_formula_in_W/(m_K)": 1.2}, "notes_on_the_results": {"notes": ["Sound, from the elastic constants by VASP's optB88-vdW: in a polycrystal 4.78 km/s lengthwise and 2.56 in shear, from a bulk modulus of 63.9 GPa, a shear modulus of 29.7 GPa and a density of 4.53 g/cm³. Its acoustic impedance is 21.6 MRayl.", "The three waves' speeds in km/s are 5.18, 2.50 and 2.32 along a; 4.50, 2.50 and 2.50 along c. Over all directions they range from 2.32 to 5.18.", "Debye temperature: 317 K, from a mean speed of 2.84 km/s, which is over the single crystal's directions and weights the slowest waves most.", "Cahill's model gives 0.72 W/(m K) at 300 K for the conductivity that its lattice would have as a glass, which is roughly the least that it could have.", "Slack's formula gives 1.2 W/(m K) at 300 K, for 40 atoms in the primitive cell and a Grüneisen parameter of 1.77, which is only guessed from Poisson's ratio, 0.30. No scattering of phonons was calculated."]}, "run_times": {"this_calculation": ["The learned potential PET-OMat, finite-difference Hessian to precondition DFT's relaxation, 5 runs (40 atoms): 13 to 21 s each on 4 vCPUs (Intel Xeon), summing to 79 s.", "VASP, optB88-vdW relaxation in a fixed cell for the elastic constants, 5 runs (40 atoms, 245 k-points): from 22 min (2 steps) to 1.8 h (5 steps) on 32 vCPUs, summing to 5.3 h.", "VASP, optB88-vdW single point for the elastic constants (40 atoms, 245 k-points): 11 min on 32 vCPUs (Intel Xeon).", "Together these used 176 vCPU-hours."]}}